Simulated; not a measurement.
{"material": "amorphous Mg₀.₇In₀.₃O₁.₁₅ on Ge", "family": "amorphous insulators on silicon, germanium and other cubic channels", "design": {"channel": "Ge", "host": "Mg", "guest": "In", "share": 0.3, "nitrogen": 0}, "what": "one cell of amorphous Mg₀.₇In₀.₃O₁.₁₅", "formula": "In18Mg42O69", "method": "Quenched from the melt with the learned potential PET-MAD, which also gave the vibrations, and relaxed with its cell in r²SCAN (our DFT code). The gap with vibrations is from one snapshot, so its difference from the gap at rest is noisy. A gap is at Γ. It passes over one filled level for every 20 anions, and up to as many empty ones that are spread over fewer than ten atoms. The optical permittivity is from r²SCAN in VASP.", "check_against_measurements": {"summary": "This method failed its check, against internal photoemission from one group on 12 channels and photoemission from seven groups on silicon. Between channels, a change in the insulator's conduction edge over the channel's valence edge was 0.68 eV off (root mean square), where 0.5 was allowed and predicting no change gives 0.70. A change of insulator was 0.69 eV off for electrons, against 0.64, and 0.87 for holes, against 0.92. Without silica, both were about twice as far off as predicting no change. Against internal photoemission, the conduction edges of insulators other than silica lay 0.5 eV too low on silicon, on average, and 0.5 eV too high on germanium. Barriers for holes were 0.7 eV too high on average, and Al₂O₃'s and HfO₂'s on silicon 0.9 to 2.3 eV too high. Nine of the alloy channels weren't compared, SiGe among them. The channel's gap, which the barrier for electrons subtracts, is unchecked, as are the density, the permittivity and the bonds.", "properties": {}}, "caveats": ["By our own rule, a cell is partly crystallised if its cations' strongest Bragg peak is over half a perfect crystal's. Glassy ones have 0.15 to 0.4 of it, and some lie between.", "The hybrid's gaps of these glasses can miss those of real films by about 2 eV either way. Silica's is 9.9 eV against a measured 8.9 (Afanas'ev and Stesmans, 2000)."], "quench_ps": 13.8, "partly_crystallised": false, "density_g_cm3": 4.258, "optical_permittivity_zz": 3.445, "gap_ev": {"r2scan": 2.073, "hse06": 3.035, "dielectric_dependent_pbe0": 4.128, "dielectric_dependent_pbe0_with_vibrations": 3.953}, "cations": {"In": {"anions_around": 5.111, "median_bond_angstrom": 2.151}, "Mg": {"anions_around": 4.452, "median_bond_angstrom": 2.017}}, "largest_force_left_ev_angstrom": 0.041, "structure_from_learned_potential": {"lattice_angstrom": [[11.797, 0.0, 0.0], [0.0, 11.797, 0.0], [0.0, 0.0, 11.797]], "sites_fractional": [["O", 0.4199, 0.4596, 0.0271], ["O", 0.0086, 0.47, 0.6584], ["O", 0.8941, 0.4987, 0.2327], ["Mg", 0.7954, 0.1396, 0.6945], ["O", 0.3889, 0.1002, 0.4066], ["Mg", 0.5269, 0.258, 0.7766], ["O", 0.4528, 0.9797, 0.2114], ["O", 0.772, 0.8439, 0.5381], ["Mg", 0.761, 0.4226, 0.1717], ["O", 0.6999, 0.3573, 0.0289], ["O", 0.0031, 0.9307, 0.6591], ["O", 0.2013, 0.0766, 0.5839], ["O", 0.7301, 0.9797, 0.7215], ["O", 0.3305, 0.6565, 0.5461], ["Mg", 0.9264, 0.1465, 0.996], ["O", 0.2657, 0.5335, 0.2065], ["O", 0.2189, 0.9079, 0.1151], ["Mg", 0.9439, 0.8085, 0.5586], ["O", 0.4579, 0.7282, 0.0927], ["Mg", 0.0186, 0.1844, 0.7859], ["Mg", 0.7863, 0.8663, 0.0665], ["Mg", 0.6831, 0.6498, 0.2395], ["O", 0.6435, 0.6216, 0.9326], ["Mg", 0.4498, 0.7768, 0.5577], ["Mg", 0.4489, 0.8956, 0.7736], ["In", 0.2739, 0.2521, 0.628], ["Mg", 0.9445, 0.9194, 0.8212], ["Mg", 0.8083, 0.6535, 0.9417], ["In", 0.71, 0.6735, 0.5175], ["O", 0.2372, 0.1956, 0.036], ["O", 0.6346, 0.9173, 0.0089], ["In", 0.7765, 0.3368, 0.865], ["In", 0.4413, 0.5753, 0.173], ["In", 0.1686, 0.9661, 0.7404], ["O", 0.6693, 0.0081, 0.3765], ["Mg", 0.2249, 0.2483, 0.8778], ["O", 0.1472, 0.0987, 0.8535], ["Mg", 0.4615, 0.1461, 0.2588], ["Mg", 0.5758, 0.4385, 0.351], ["In", 0.6552, 0.9907, 0.5596], ["O", 0.8806, 0.9079, 0.1983], ["O", 0.1049, 0.7505, 0.5334], ["O", 0.5618, 0.3918, 0.5183], ["Mg", 0.328, 0.8148, 0.0194], ["O", 0.3399, 0.2721, 0.2349], ["In", 0.2308, 0.5166, 0.0325], ["Mg", 0.2442, 0.1893, 0.3617], ["O", 0.0405, 0.1133, 0.1073], ["Mg", 0.5679, 0.7646, 0.9643], ["In", 0.7998, 0.8842, 0.3538], ["In", 0.0792, 0.4936, 0.2541], ["Mg", 0.9366, 0.2792, 0.3332], ["O", 0.7615, 0.6543, 0.6965], ["O", 0.4036, 0.9268, 0.9298], ["Mg", 0.5887, 0.477, 0.9783], ["Mg", 0.0988, 0.7061, 0.8913], ["Mg", 0.1639, 0.4639, 0.74], ["O", 0.554, 0.4378, 0.8094], ["In", 0.3897, 0.2778, 0.0576], ["In", 0.7193, 0.0284, 0.8941], ["O", 0.8221, 0.8284, 0.8929], ["O", 0.5822, 0.2499, 0.3295], ["O", 0.9741, 0.8984, 0.4122], ["O", 0.0425, 0.6754, 0.2397], ["Mg", 0.9232, 0.6446, 0.1401], ["Mg", 0.5414, 0.8994, 0.3274], ["O", 0.7762, 0.7034, 0.1128], ["O", 0.8954, 0.0761, 0.8468], ["O", 0.608, 0.505, 0.1878], ["Mg", 0.2964, 0.41, 0.3323], ["Mg", 0.604, 0.6107, 0.7669], ["In", 0.0681, 0.583, 0.5465], ["Mg", 0.8555, 0.5145, 0.3944], ["O", 0.9496, 0.1698, 0.6311], ["O", 0.6991, 0.5504, 0.3872], ["O", 0.657, 0.7771, 0.339], ["Mg", 0.7175, 0.3418, 0.5511], ["Mg", 0.2255, 0.7322, 0.6468], ["O", 0.1464, 0.632, 0.747], ["O", 0.4252, 0.5242, 0.3595], ["In", 0.4872, 0.2307, 0.4847], ["O", 0.3057, 0.8724, 0.6796], ["Mg", 0.1712, 0.0359, 0.0119], ["O", 0.8025, 0.3618, 0.6878], ["O", 0.0946, 0.8707, 0.8749], ["Mg", 0.8593, 0.5227, 0.7177], ["Mg", 0.7209, 0.8121, 0.7527], ["O", 0.5517, 0.6432, 0.5946], ["O", 0.4077, 0.8661, 0.422], ["Mg", 0.9849, 0.4539, 0.9594], ["O", 0.8667, 0.3637, 0.46], ["Mg", 0.7349, 0.1655, 0.3766], ["O", 0.9036, 0.6438, 0.4874], ["O", 0.0879, 0.4191, 0.0901], ["In", 0.6825, 0.2052, 0.1229], ["O", 0.9839, 0.627, 0.9873], ["O", 0.6774, 0.1922, 0.8187], ["Mg", 0.948, 0.3295, 0.602], ["Mg", 0.0769, 0.7709, 0.3717], ["O", 0.7838, 0.0879, 0.0505], ["O", 0.0991, 0.3067, 0.2995], ["O", 0.1392, 0.2916, 0.7281], ["O", 0.3109, 0.3096, 0.4654], ["O", 0.3951, 0.2651, 0.8762], ["O", 0.2202, 0.4255, 0.8898], ["O", 0.5188, 0.1598, 0.0925], ["O", 0.7928, 0.2703, 0.2426], ["Mg", 0.3873, 0.4285, 0.8384], ["In", 0.027, 0.0511, 0.5197], ["O", 0.2198, 0.6888, 0.0095], ["Mg", 0.3601, 0.994, 0.5392], ["In", 0.4329, 0.5112, 0.5611], ["O", 0.1606, 0.0441, 0.3349], ["In", 0.2976, 0.9313, 0.2856], ["O", 0.3273, 0.433, 0.6791], ["O", 0.9489, 0.2901, 0.9138], ["O", 0.2278, 0.7714, 0.3051], ["Mg", 0.493, 0.9944, 0.0512], ["O", 0.6957, 0.1712, 0.5479], ["O", 0.4388, 0.1856, 0.6486], ["Mg", 0.1278, 0.2584, 0.1395], ["O", 0.5033, 0.9341, 0.6145], ["Mg", 0.2921, 0.6439, 0.3858], ["In", 0.0027, 0.0226, 0.2528], ["O", 0.1647, 0.5251, 0.4093], ["O", 0.8447, 0.4987, 0.8789], ["Mg", 0.1615, 0.7514, 0.1537], ["O", 0.918, 0.1201, 0.3815], ["O", 0.5616, 0.7785, 0.795]]}, "structure_after_r2scan": {"lattice_angstrom": [[11.649, 0.303, 0.111], [0.303, 11.72, 0.191], [0.111, 0.191, 11.986]], "sites_fractional": [["O", 0.4181, 0.4585, 0.0224], ["O", 0.0101, 0.4593, 0.6445], ["O", 0.8854, 0.5003, 0.23], ["Mg", 0.8028, 0.1358, 0.6888], ["O", 0.4005, 0.1062, 0.4107], ["Mg", 0.5255, 0.2569, 0.7723], ["O", 0.446, 0.9838, 0.2172], ["O", 0.7703, 0.8523, 0.5361], ["Mg", 0.7565, 0.4229, 0.1628], ["O", 0.7, 0.357, 0.0187], ["O", 0.0082, 0.9284, 0.6498], ["O", 0.2073, 0.0739, 0.5912], ["O", 0.7268, 0.9842, 0.719], ["O", 0.3318, 0.6488, 0.5604], ["Mg", 0.9498, 0.1231, 0.9838], ["O", 0.2574, 0.5385, 0.1958], ["O", 0.2227, 0.8939, 0.1211], ["Mg", 0.9445, 0.8115, 0.5547], ["O", 0.4639, 0.7271, 0.0877], ["Mg", 0.0234, 0.1821, 0.7786], ["Mg", 0.7866, 0.8811, 0.0698], ["Mg", 0.6757, 0.6587, 0.2412], ["O", 0.6561, 0.6117, 0.9289], ["Mg", 0.4342, 0.7821, 0.5741], ["Mg", 0.4422, 0.9017, 0.7835], ["In", 0.2721, 0.2531, 0.6273], ["Mg", 0.942, 0.9145, 0.8079], ["Mg", 0.819, 0.6494, 0.9347], ["In", 0.7077, 0.6841, 0.5175], ["O", 0.2491, 0.1873, 0.0396], ["O", 0.6292, 0.9266, 0.0071], ["In", 0.7917, 0.3324, 0.862], ["In", 0.4383, 0.5724, 0.1683], ["In", 0.1704, 0.9638, 0.7436], ["O", 0.6602, 0.0201, 0.3788], ["Mg", 0.2262, 0.2406, 0.8826], ["O", 0.1465, 0.0917, 0.8628], ["Mg", 0.4713, 0.1516, 0.2649], ["Mg", 0.574, 0.4506, 0.357], ["In", 0.6467, 0.0007, 0.5626], ["O", 0.8779, 0.9108, 0.2013], ["O", 0.1044, 0.7412, 0.5291], ["O", 0.5567, 0.4002, 0.5246], ["Mg", 0.3311, 0.8091, 0.014], ["O", 0.339, 0.2758, 0.234], ["In", 0.2233, 0.512, 0.0315], ["Mg", 0.2444, 0.1929, 0.3618], ["O", 0.0505, 0.1064, 0.1109], ["Mg", 0.594, 0.7596, 0.9798], ["In", 0.7968, 0.8925, 0.3554], ["In", 0.0758, 0.4877, 0.252], ["Mg", 0.9316, 0.2775, 0.3258], ["O", 0.7668, 0.6623, 0.6949], ["O", 0.3774, 0.949, 0.9362], ["Mg", 0.5817, 0.4754, 0.9624], ["Mg", 0.0957, 0.7012, 0.8936], ["Mg", 0.1527, 0.4581, 0.7411], ["O", 0.5296, 0.4668, 0.7916], ["In", 0.3945, 0.2766, 0.0601], ["In", 0.7197, 0.0292, 0.8884], ["O", 0.8199, 0.8301, 0.8882], ["O", 0.5807, 0.2664, 0.3371], ["O", 0.9756, 0.896, 0.4067], ["O", 0.0398, 0.6721, 0.234], ["Mg", 0.9169, 0.6493, 0.1389], ["Mg", 0.5349, 0.9107, 0.341], ["O", 0.7647, 0.715, 0.1069], ["O", 0.8977, 0.0755, 0.8323], ["O", 0.6115, 0.5115, 0.1932], ["Mg", 0.3, 0.4163, 0.3326], ["Mg", 0.6054, 0.6258, 0.7708], ["In", 0.0672, 0.5751, 0.5361], ["Mg", 0.848, 0.5172, 0.3892], ["O", 0.959, 0.1702, 0.6238], ["O", 0.6902, 0.5616, 0.3951], ["O", 0.6574, 0.7866, 0.3417], ["Mg", 0.7136, 0.3444, 0.552], ["Mg", 0.2125, 0.7241, 0.6537], ["O", 0.1285, 0.6246, 0.751], ["O", 0.421, 0.5307, 0.3446], ["In", 0.4843, 0.2414, 0.4851], ["O", 0.307, 0.852, 0.6931], ["Mg", 0.2031, 0.0273, 0.0121], ["O", 0.8013, 0.3659, 0.6839], ["O", 0.0899, 0.863, 0.865], ["Mg", 0.8637, 0.5228, 0.7125], ["Mg", 0.7191, 0.8179, 0.7529], ["O", 0.5539, 0.6584, 0.6084], ["O", 0.3986, 0.8668, 0.4307], ["Mg", 0.9976, 0.4425, 0.9576], ["O", 0.8565, 0.3617, 0.4511], ["Mg", 0.7324, 0.1735, 0.3765], ["O", 0.903, 0.6445, 0.4751], ["O", 0.0875, 0.4093, 0.095], ["In", 0.6991, 0.1979, 0.1086], ["O", 0.9841, 0.6192, 0.9914], ["O", 0.6803, 0.1999, 0.8182], ["Mg", 0.9428, 0.3284, 0.5873], ["Mg", 0.0706, 0.758, 0.3671], ["O", 0.7995, 0.072, 0.0388], ["O", 0.0959, 0.3008, 0.3014], ["O", 0.1441, 0.2854, 0.7376], ["O", 0.3025, 0.3096, 0.4646], ["O", 0.4009, 0.2678, 0.8811], ["O", 0.2026, 0.4211, 0.8944], ["O", 0.5306, 0.1592, 0.1014], ["O", 0.7926, 0.2661, 0.2315], ["Mg", 0.3716, 0.4302, 0.8419], ["In", 0.0358, 0.0487, 0.5113], ["O", 0.2242, 0.6859, 0.0031], ["Mg", 0.3593, 0.0, 0.533], ["In", 0.4479, 0.5149, 0.6091], ["O", 0.1606, 0.045, 0.3466], ["In", 0.2924, 0.9218, 0.2861], ["O", 0.3166, 0.4269, 0.6856], ["O", 0.959, 0.2782, 0.9145], ["O", 0.2285, 0.7618, 0.3109], ["Mg", 0.4835, 0.9981, 0.0565], ["O", 0.6986, 0.1747, 0.549], ["O", 0.4437, 0.1923, 0.6492], ["Mg", 0.1325, 0.2487, 0.1431], ["O", 0.4964, 0.9378, 0.6197], ["Mg", 0.2996, 0.6426, 0.4032], ["In", 0.0037, 0.0186, 0.2542], ["O", 0.1662, 0.5236, 0.4008], ["O", 0.862, 0.493, 0.87], ["Mg", 0.1776, 0.7299, 0.1604], ["O", 0.9146, 0.119, 0.3799], ["O", 0.564, 0.7889, 0.8139]]}, "run_times": ["r²SCAN and HSE06 on the channel's crystal in our DFT code (8 atoms): 44 s on 16 vCPUs (Intel Xeon).", "melt, quench and vibrations of the glass with PET-MAD, 6 runs (129 atoms): 2,327 to 3,607 s each on 4 vCPUs (AMD EPYC).", "r²SCAN relaxation of the glass in our DFT code, 6 runs (129 atoms): 152 to 751 s each on 16 vCPUs (Intel Xeon).", "levels of the glass in our DFT code, once with HSE06 and twice with dielectric-dependent PBE0, 6 runs (129 atoms): 602 to 876 s each on 16 vCPUs (Intel Xeon).", "melt and quench of the insulator on the channel with PET-MAD, 10 runs (261 atoms): 727 to 1,383 s each on 16 vCPUs (AMD EPYC, Intel Xeon).", "r²SCAN relaxation of the stack in our DFT code, 10 runs (261 atoms): 333 to 827 s each on 16 vCPUs (Intel Xeon)."]}